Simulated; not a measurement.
{"formula": "Lu3Ga5O12", "space_group": "Ia-3d", "property": "vacancy", "of": {"defect": "Lu vacancy", "charge": 0}, "method": {"name": "r²SCAN supercell, relaxed in a fixed cell", "program": "dft", "known_error": "In 25 pure metals the vacancy's energy was 0.3 eV from the measured one on average and up to 1.1 eV off, and five vacancies other than O's in compounds with a gap were 0.2 to 1.1 eV too low; no alloy or metallic compound was checked, and of magnetic compounds only two oxides, whose O vacancies were 0.3 and 0.9 eV too high."}, "notes": ["Those differ slightly, which adds to the error of any difference between the runs, and can by itself fail a check.", "It is in a supercell of 80 atoms that repeats every 10.5 Å.", "In the compound the chemical potential of Lu is at most its element's, and wherever it is lower, the vacancy costs less by as much.", "Only the neutral defect was calculated, though in a crystal with a gap a charged one may cost less.", "The remaining notes are on the crystal's structure and ground state.", "The gap in r²SCAN is typically 20 to 30% too narrow, by our tests."], "caution": "Some of these results are doubtful; see the notes after them.", "structure": {"cell": {"a": 12.172}, "sites": [["Lu", "24c", 0.125, 0, 0.25], ["Ga", "16a", 0, 0, 0], ["Ga", "24d", 0.375, 0, 0.25], ["O", "96h", 0.0266, 0.0569, 0.6505]], "relaxed_in": "r²SCAN", "starting_structure": "a calculated one from the Materials Project"}, "values": {"formation_energy_with_its_atom_put_in_its_element_eV": 14.89, "the_same_with_no_atom_moved_eV": 15.95, "element_as": "hcp Lu (space group P6_3/mmc, ferromagnetic in r²SCAN, unlike the real metal; the moments lower that metal by about 25 meV per Lu atom)", "change_of_net_moment_muB": 3.0}, "ground_state": {"method": "r²SCAN", "program": "dft", "energy_above_hull_meV_per_atom": 0, "magnetic_order": "none"}, "notes_on_the_results": {"notes": ["Relaxing moves the nearest atoms: 8 O by 0.18 Å outwards on average.", "The crystal's gap in r²SCAN is 4.05 eV, and the vacancy leaves 3.0 empty states in it, about 0.3 eV above the valence band (from 0.0 to 0.5 eV in this cell).", "Many real oxides, nitrides and halides trap a hole on one or two anions beside a cation's vacancy, and a functional without exact exchange tends to spread it. So such a vacancy's empty levels may lie much deeper in the gap, and nothing here shows that it is a shallow acceptor.", "A learned potential (PET-OMat) gave DFT its first guess. It also pushed the atoms around this vacancy to look for other minima, and the lowest that it reached in that way led DFT to a higher form. Four further starting structures for DFT had a new bond between two of the vacancy's anions. Those gave no clearly lower form. Also relaxed: the same site from a starting structure with bonded anions, 0.04 eV higher (its largest move is O's 0.84 Å and its shortest new contact is O–O at 1.49 Å); the same site from a pushed guess, 0.09 eV higher (its largest move is O's 0.77 Å and its shortest new contact is O–O at 1.43 Å); the same site from a starting structure with bonded anions, 0.91 eV higher (its largest move is O's 0.81 Å, its shortest new contact is O–O at 1.40 Å and its highest filled level lies about 0.3 eV above the valence band); the same site from a starting structure with bonded anions, 0.93 eV higher."]}, "run_times": {"this_property": ["The learned potential PET-OMat, relaxations of a supercell with a vacancy (79 atoms, 1 defect position): 81 s on 16 vCPUs (AMD EPYC).", "r²SCAN relaxation in a fixed cell, 13 runs (2×2×2 k-mesh): from 25 s (79 atoms, 5 steps) to 3.0 min (79 atoms, spin-polarised, 9 steps) on 16 vCPUs (AMD EPYC), summing to 18 min.", "r²SCAN single point, 18 runs: from 17 s (80 atoms, 3×3×3 k-mesh) to 3.1 min (79 atoms, 3×3×3 k-mesh, spin-polarised) on 16 vCPUs (AMD EPYC), summing to 20 min.", "r²SCAN single point (80 atoms, 2×2×2 k-mesh): 28 s on 4 vCPUs (AMD EPYC).", "r²SCAN single point (79 atoms, 2×2×2 k-mesh, spin-polarised): 4.1 min on 16 vCPUs (AMD EPYC).", "Together these used 11 vCPU-hours.", "Its runs, timed or not, include those on the perfect crystal, but not any shared ones behind its element's energy."]}}